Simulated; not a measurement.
{"formula": "YSi3N5", "space_group": "P2_12_12_1", "property": "point defect", "of": {"defect": "Si on N's site", "site": ["N", "4a", 0.183, 0.7045, 0.6994]}, "method": {"name": "HSE06 supercell at one k-point, with the atoms held where r²SCAN left them after a search in PBEsol, and corrected for its size", "program": "VASP 6.6.1, with our DFT code for the band gap and the permittivities, and pydefect 0.10.1 for the correction"}, "notes": ["Only the nearest neighbours are listed, so longer bonds may be left out.", "The remaining notes are on the crystal's structure and ground state.", "The gap in r²SCAN is typically 20 to 30% too narrow, by our tests."], "caution": "Some of these results are doubtful; see the notes after them.", "structure": {"cell": {"a": 4.715, "b": 7.74, "c": 11.158}, "sites": [["Y", "4a", 0.0034, 0.0536, 0.3201], ["Si", "4a", 0.0039, 0.7914, 0.5824], ["Si", "4a", 0.0318, 0.6626, 0.8354], ["Si", "4a", 0.0412, 0.9634, 0.0399], ["N", "4a", 0.0782, 0.8431, 0.9163], ["N", "4a", 0.1812, 0.8819, 0.1693], ["N", "4a", 0.183, 0.7045, 0.6994], ["N", "4a", 0.2048, 0.4782, 0.9002], ["N", "4a", 0.2275, 0.1452, 0.9839]], "relaxed_in": "r²SCAN", "starting_structure": "a guess, made by putting other elements into another crystal's structure, and relaxing or resizing it with learned potentials"}, "values": {"host_band_gap_eV": 5.14, "stable_charges": [3, 2, 1, -1], "further_charges_may_be_stable": true, "transition_levels": [{"charges": "+3/+2", "above_valence_band_eV": 1.18, "below_conduction_band_eV": 3.97}, {"charges": "+2/+1", "above_valence_band_eV": 1.59, "below_conduction_band_eV": 3.55}, {"charges": "+1/-1", "above_valence_band_eV": 2.89, "below_conduction_band_eV": 2.26}]}, "ground_state": {"method": "r²SCAN", "program": "our DFT code", "energy_above_hull_meV_per_atom": 31, "magnetic_order": "none"}, "notes_on_the_results": {"notes": ["Charges from +3 to −1 were calculated, in a supercell of 72 atoms whose images lie 9.1 Å apart. There, at one mean-value k-point, away from Γ, VASP relaxed 18 defect structures with PBEsol, and then, with r²SCAN, the best at each charge that the defect held. A relaxation stops, often at its first step in the second functional, once it is predicted to gain under 4 meV more in the first or 8 meV in the second, and that gain is counted. One that runs out of steps may have up to 50 meV left. The size correction (after Kumagai and Oba) uses a static permittivity of 12.4 to 17.3 by axis. Of three sites it is on the one that is lowest at a charge of −1, by 0.27 and 1.13 eV in PBEsol. Its other charges were started only there, and on another site its levels may differ. Of the five sites that N has, only three were calculated.", "VASP then ran HSE06 on five of the defect's structures and on the perfect cell, with the atoms held. Those are the states that were stable in r²SCAN or might become so, and the hybrid hasn't tested any other charge. The valence-band top is the perfect cell's highest level, moved by r²SCAN's step from its k-point to the true top, and the gap of 5.1 eV is HSE06's by our DFT code.", "As the Fermi level rises through the gap, the defect's charge seems to go from +3 to +2, then +1, then −1. (+3/+2) lies 1.18 eV above the valence-band top and 3.97 eV below the conduction-band bottom. (+2/+1) lies 1.59 eV above the valence-band top and 3.55 eV below the conduction-band bottom. (+1/−1) lies 2.89 eV above the valence-band top and 2.26 eV below the conduction-band bottom. It takes more than one electron at once (negative U), and there the charge 0 lies 0.26 eV higher.", "Counting from the valence-band top, the study from r²SCAN's energies, in the same gap, has (+3/+2) at 1.24 eV; (+2/+1) at 1.70 eV; (+1/−1) at 2.86 eV.", "At a charge of −1, it has 2 Si at 2.18 Å, 1 N at 2.54 Å and 2 Y at 2.67 to 2.73 Å, where N had 2 Si at 1.70 Å and 2 Y at 2.51 to 2.74 Å, and lies 0.5 Å off the site. At a charge of +1, it has 1 N at 1.93 Å, 2 Si at 2.24 Å and 1 Y at 2.65 Å, where N had 2 Si at 1.70 Å and 1 Y at 2.51 Å, and lies 1.1 Å off the site. At a charge of +2, with one unpaired electron and 64% of the atoms' spin on one Si and one Y, it has 1 N at 1.83 Å and 1 Si at 2.22 Å, where N had 2 Si at 1.70 Å and 1 Y at 2.51 Å (of which 1 Y is now 2.74 Å away and 1 Si is now 2.24 Å away), and lies 1.1 Å off the site. At a charge of +3, it has 2 N at 1.84 to 1.99 Å and 1 Si at 2.13 Å, where N had 2 Si at 1.70 Å and 1 Y at 2.51 Å (of which 1 Y is now 3.33 Å away and 1 Si is now 2.39 Å away), and lies 0.9 Å off the site, and 2 N atoms have moved 0.6 to 0.8 Å off their sites.", "The study in r²SCAN has these doubts, which the hybrid hasn't tested. A separate search, for the crystal's doping limits, found this defect lower, with a formation energy at the valence-band top of −5.28 eV at a charge of +7, −4.47 eV at +6, −4.59 eV at +5, −3.75 eV at +4, −2.42 eV at +3, 11.98 eV at −2 and 15.93 eV at −3, though perhaps on another site. So a stable charge or a level may be missing or wrong here.", "HSE06 often makes so wide a gap too narrow, by a few tenths of an eV or, in the widest, by over 2 eV, so levels may lie further from one edge or both than is given, and one just inside the true gap may be missed."], "on_the_method": {"known_error": "This sort of defect wasn't checked systematically, but donors' levels deeper than 0.1 eV were 0.3 eV from measured ones on average, and anion vacancies' 0.5 eV."}}, "run_times": {"this_property": ["Our DFT code, r²SCAN single point (36 atoms, 30 k-points): 22 s on 4 vCPUs (AMD EPYC).", "Our DFT code, HSE06 single point with band energies (36 atoms, 18 k-points, bands at 6 k-points): 3.4 min on 16 vCPUs (AMD EPYC).", "Our DFT code, r²SCAN single point with band energies (36 atoms, 72 k-points, bands at 4 k-points): 16 s on 16 vCPUs (AMD EPYC).", "Our DFT code, r²SCAN DFPT Γ-point phonons, permittivity and Born charges with their ground state (36 atoms, 30 k-points, further k-points of its own for the field's response): 2.4 min on 16 vCPUs (AMD EPYC).", "pydefect, finite-size charge corrections, 23 runs: 2 to 3 s each on 4 vCPUs, summing to 54 s.", "Its runs, timed or not, include those on the perfect crystal, and the semilocal search for the defect's structures."]}}